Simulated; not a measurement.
{"formula": "Ag2GaAlTe4", "space_group": "I-4", "property": "quasiparticle band gap", "method": {"name": "G₀W₀ from r²SCAN with the DFT code's correction for the incomplete basis, without phonons or spin–orbit coupling, but for the values that name the coupling", "program": "The DFT code, with the basis correction from", "known_error": "In our tests on 29 compounds of Ag, G₀W₀ from r²SCAN with the basis correction and the self-energy's diagonal alone missed 16 measured band gaps by 0.2 eV on average (by 7% in the median) and by 0.4 at worst, and was too wide in 4 and too narrow in 12. It lay from 0.27 eV below to 0.70 eV above the 13 measured optical gaps, which excitons can lower, and differed from them by 9% in the median. Spin–orbit coupling was included in those tests."}, "notes": ["For the gap with spin–orbit coupling, each band edge is moved as the coupling moves it in r²SCAN."], "values": {"band_gap_eV": 1.86, "gap_type": "direct", "valence_top_at": "Γ", "conduction_bottom_at": "Γ", "least_direct_gap_eV": 1.86, "numerical_error_eV": 0.25, "quasiparticle_weight_at_valence_top": 0.77, "quasiparticle_weight_at_conduction_bottom": 0.79, "gap_between_the_same_states_in_r²SCAN_eV": 1.22, "gap_between_the_same_states_with_bare_exchange_eV": 6.9, "band_gap_with_spin_orbit_eV": 1.69, "least_direct_gap_with_spin_orbit_eV": 1.69}, "structure": {"cell": {"a": 6.339, "c": 12.021}, "sites": [["Ag", "2a", 0, 0, 0], ["Ag", "2c", 0, 0.5, 0.25], ["Ga", "2b", 0, 0, 0.5], ["Al", "2d", 0, 0.5, 0.75], ["Te", "8g", 0.2305, 0.25, 0.6254]], "relaxed_in": "r²SCAN+rVV10", "starting_structure": "a calculated one from the Open Quantum Materials Database"}, "ground_state": {"method": "r²SCAN+rVV10", "program": "dft", "energy_above_hull_meV_per_atom": 1, "band_gap_eV": 1.19, "band_gap_with_spin_orbit_eV": 1.02, "magnetic_order": "none"}, "notes_on_the_results": {"notes": ["G₀W₀ starts from r²SCAN without rVV10, whose gap on this structure is 1.22 eV.", "On 64 k-points, with the screening and the empty bands cut off at 100 eV, G₀W₀'s gap is an unconverged 1.72 eV between the final edge states. Extrapolating the mesh, from 32 and 64 points, changes that by +0.02 eV. The DFT code's own correction for the incomplete basis, taken from two further runs on that finer mesh, one without it and one with it and with the program's own choice of bands and screening cutoff, changes it by +0.12 eV. The numerical error is about ±0.25 eV, mostly from the basis. The basis's share of that error isn't measured for this crystal, but is taken as 40% of the correction, and at least 0.25 eV.", "The compact d levels of Ag converge very slowly with the basis in GW, so where they form a band edge, the gap rests on the DFT code's correction for that basis, and may be off by a few tenths of an eV.", "As is usual, this G₀W₀ takes only the self-energy's diagonal, and linearises the quasiparticle equation. The weights Z are from the runs without the basis correction.", "The DFT code gives the quasiparticle levels and their correction for the basis, and our own scripts extrapolate them in k-points and interpolate them onto a denser mesh of k-points."]}, "run_times": {"this_property": ["G₀W₀@r²SCAN quasiparticle energies with their ground state, 2 runs (8 atoms, 607 bands, 100 eV screening cutoff): 21 s (32 k-points) and 47 s (4×4×4 k-mesh) on 16 vCPUs (AMD EPYC).", "r²SCAN+rVV10 single point with band energies, 2 runs (8 atoms, 36 k-points): 9 s (bands at 1 k-point) and 12 s (bands at 11 k-points) on 4 vCPUs (AMD EPYC).", "G₀W₀@r²SCAN quasiparticle energies without the basis correction, with their ground state (8 atoms, 4×4×4 k-mesh, 607 bands, 100 eV screening cutoff): 10 min on 4 vCPUs (Intel Xeon).", "G₀W₀@r²SCAN quasiparticle energies with the basis correction, with their ground state (8 atoms, 4×4×4 k-mesh, 368 bands, 100 eV screening cutoff): 6.2 min on 4 vCPUs (Intel Xeon).", "r²SCAN single point, 2 runs (8 atoms): 11 s (36 k-points) and 14 s (144 k-points) on 4 vCPUs.", "r²SCAN single point with band energies, 3 runs (8 atoms, 36 k-points): from 9 s (bands at 1 k-point) to 19 s (bands at 62 k-points) on 4 vCPUs (AMD EPYC), summing to 39 s.", "r²SCAN+SOC single point with band energies (8 atoms, 36 k-points, with a search for the band edges over many further k-points): 15 s on 16 vCPUs (AMD EPYC).", "Together these used 94 vCPU-minutes."]}}